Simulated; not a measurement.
{"reaction": "[Mg(NO₃)(H₂O)₅]⁺ ⇌ [Mg(NO₃)(OH)(H₂O)₄] + H⁺", "what": "Loss of a proton from Mg(II) with 1 × nitrate, at a net charge of +1", "ligand": {"name": "nitrate", "as_a_neutral_molecule": "HNO₃", "SMILES_without_its_movable_protons,_and_with_its_donors_numbered": "[O-:1][N+]([O-:2])=[O:3]"}, "about": "An equilibrium in water at 25 °C and infinite dilution, of the sort that decides what wet etches, cleans and polishes dissolve and keep in solution. A complex here has one central atom, and is given in its lowest form found, with whatever number of bound waters that has. Ions and ligands are crossed to fill series, so many of these species would really precipitate, polymerise or react further, or form too slowly to be seen, and none of that is considered.", "series": ["Loss of a proton from M(II) with 1 × nitrate, at a net charge of +1", "Loss of a proton from Mg(II) with 1 × L, at a net charge of +1", "Loss of a proton from Mg(II) with n × nitrate, at a net charge of +2 − n", "Loss of a proton from Mg(II) with 1 × nitrate, at a net charge of q"], "method": {"solvent": "There are two models of the water, both inside a continuum. The fuller one gives each solute 12 explicit outer waters, beyond any that are bound to its centre. The other has no outer waters. The continuum has no hydrogen bonds, and hydrates small or highly charged ions too weakly, so without outer waters a reaction that neutralises charge is often too favourable by many powers of ten.", "structures": "The learned potential OrbMol-v2, with a cheap continuum and corrections from DFT, searched the number of bound waters, the donors, the protons' places, the shape and the conformation. The lowest forms were then relaxed in B3LYP-D4 by PySCF, in C-PCM water with SMD's radii, with def2-SVP on H to F, def2-TZVP on heavier atoms (less the main groups' f functions), and diffuse functions on N, chalcogens and halogens. They were ranked by their free energy in ωB97M-V, the main method, less 8 kJ/mol for each bound water, which is our estimate of its gain from outer waters. The lowest was given outer waters, as were any close second and any likely form with one or two more bound waters, which may last only among outer ones. The lowest of those was then taken, by that method and the potential's vibrations, or by DFT's own where those were in doubt. It's used in every method. The model with no outer waters uses the form from which that cluster was begun, which needn't be its own lowest. Except under its clusters, a species is described below as it is with no outer waters.", "outer_waters": "The learned potential searched about 250 arrangements of the outer waters on that form, and B3LYP-D4 relaxed the whole of the likeliest cluster in which the solute keeps its protons and ligands. Its vibrations are from one-sided differences of DFT's forces, less the potential's estimate of their anharmonic error. A solute X has the chemical potential of X(H₂O)₁₂, less that of (H₂O)₁₂ at a twelfth of the liquid's concentration. One minimum so stands for the liquid's many arrangements. Bound waters may come off as it relaxes, which leaves more than 12 outer ones, and those further ones are subtracted at water's own chemical potential. The solute's conformation isn't searched again among the waters, so it may keep an inner hydrogen bond that they would really open. A free ligand, or an ion with only water's ligands, usually has the mean of two or three independent searches. Any CCSD(T) value with outer waters is ωB97M-V's, plus what CCSD(T) changes in the reaction without them, in which each proton is for this counted as H₃O⁺ less H₂O. There is none if a species has another form among the waters.", "free_energies": "All methods share the terms for nuclear motion: a rigid rotor with B3LYP-D4's unscaled harmonic vibrations, from differences of its forces, with Grimme's free-rotor entropy for modes under about 100 cm⁻¹. Small imaginary wavenumbers, which waters' nearly free turns often give, count as real. The terms include the spin's multiplicity and the symmetry number, which for a complex and its clusters is that of its donors on the nearest ideal polyhedron, halved if it's chiral and its ligand isn't. A linear complex has the whole molecule's, if that is larger. Other forms, conformers and orbital degeneracy aren't counted. Solutes are at 1 mol/L, and water is the pure liquid.", "energies": "Final energies are single points by PySCF, in the def2-TZVPD basis with density fitting, in SMD's continuum of water at 25 °C, with SMD18's radii for Br and I and at least 2 Å for each metal. Elements past Kr have def2's scalar-relativistic core potentials, and there is no other relativity, no spin–orbit coupling and no counterpoise correction. The second continuum is C-PCM, with 1.2 times the van der Waals radii (1.32 Å for H, and at least 2.4 Å for metals) and no surface tensions. The values in a vacuum are on the same structures. There most ions with two or more negative charges don't bind their last electrons, which only the basis holds in.", "water": "With outer waters, a water molecule's chemical potential is the step from (H₂O)₁₂ to (H₂O)₁₃, by the means of about 16 searches of each. Without them, it's that of one molecule in the continuum, at 55.34 mol/L.", "protons": "With outer waters, the proton's chemical potential is calculated, as the step from (H₂O)₁₂ to H⁺(H₂O)₁₂. Without them it isn't calculated: its hydration free energy is −1112.5 kJ/mol, which Tissandier and colleagues derived from measurements (as given by Kelly, Cramer and Truhlar, J. Phys. Chem. B 111, 408).", "properties": "Charges, spins and Wiberg's bond orders are of ωB97M-V's orbitals in SMD, in intrinsic atomic orbitals that are built on the free atoms' Hartree–Fock orbitals. The frontier levels are that calculation's too, where the lowest empty one is often a diffuse state, and the dipole is about the centre of mass.", "tests": "Of 464 species that were searched again with twice the starts, 13 came out over 14 kJ/mol lower with outer waters, which is 2.5 powers of ten in a constant, and 13 as much higher. The largest fall was 25 kJ/mol. Of 925 searches of outer waters on ions that had several, 1 ended over 25 kJ/mol above their middle one, or the lower of two. Such a stray is left out, but wouldn't be noticed in a complex with a ligand, which nearly always has only one. In 189 reactions with no outer waters, ωB97M-V/def2-QZVPPD was 2.9 kJ/mol from the main method on average (4.2% of their free energies' mean size). In 189 reactions with no outer waters, ωB97M-V by Psi4 was 0.9 kJ/mol from the main method on average (1.3% of their free energies' mean size).", "runs": "The runs below include those on rival forms, whose warnings needn't apply to the forms that are used."}, "results": [{"model": "with 12 outer waters", "equation": "[Mg(NO₃)(H₂O)₅]⁺ ⇌ [Mg(NO₃)(OH)(H₂O)₄] + H⁺", "known_error": "Against 183 pKa values of complexes and oxoacids that were measured, or follow from measured constants, ωB97M-V's values with 12 outer waters were 1.6 powers of ten off on average (26% of their mean size), with a mean error of −0.3. The other methods' average misses were: PBE0-D3(BJ) 2.2, r²SCAN-D4 2.6, CCSD(T) 2.1 (on 81). Between like-charged cases that differ only in the ion or the ligand, the 1548 changes were off by 55% of their measured mean size, and 90% of the 1221 of a power of ten or more had the right sign. Within one oxidation state, the 563 changes were off by 80% of their measured mean size, and 85% of the 362 of a power of ten or more had the right sign. The check of ωB97M-V, whose marks were 2 powers of ten, 50% and 85%, was missed. For the 50 with this case's charges, the mean error was −0.1, with a standard deviation of 2.5. For the 5 with this ion, the mean error was −1.9, with a standard deviation of 2.0. Too few have this ligand to give an error for those.", "scatter": "Independent searches of one solute's outer waters scatter by about 6 kJ/mol, which here is a standard deviation of about 1.4 in the value.", "pKa": {"ωB97M-V": 8.4, "PBE0-D3(BJ)": 6.3, "r²SCAN-D4": 5.5}, "agreement": "The 3 methods agree in sign, and span 2.9, or 35% of ωB97M-V's value. They share the structures and the model of the water, whose errors aren't in that spread."}, {"model": "with no outer waters", "equation": "[Mg(NO₃)(H₂O)₅]⁺ ⇌ [Mg(NO₃)(OH)(H₂O)₄] + H⁺", "known_error": "Against 184 pKa values of complexes and oxoacids that were measured, or follow from measured constants, ωB97M-V's values with no outer waters were 3.7 powers of ten off on average (61% of their mean size), with a mean error of −1.6. The other methods' average misses were: PBE0-D3(BJ) 3.7, r²SCAN-D4 3.6, LC-ωPBE-D3(BJ) 3.8, CCSD(T) 4.3 (on 98). Between like-charged cases that differ only in the ion or the ligand, the 1583 changes were off by 91% of their measured mean size, and 87% of the 1256 of a power of ten or more had the right sign. Within one oxidation state, the 564 changes were off by 118% of their measured mean size, and 85% of the 363 of a power of ten or more had the right sign. The check of ωB97M-V, whose marks were 2 powers of ten, 50% and 85%, was missed. For the 50 with this case's charges, the mean error was −2.6, with a standard deviation of 3.1. For the 5 with this ion, the mean error was −0.4, with a standard deviation of 2.3. Too few have this ligand to give an error for those.", "pKa": {"ωB97M-V": 11.0, "PBE0-D3(BJ)": 14.2, "r²SCAN-D4": 12.8, "LC-ωPBE-D3(BJ)": 14.2}, "agreement": "The 4 methods agree in sign, and span 3.2, or 29% of ωB97M-V's value. They share the structures and the model of the water, whose errors aren't in that spread.", "in_another_continuum": {"ωB97M-V in C-PCM": 11.6}}], "free_energy's_parts_kJ_per_mol": {"ωB97M-V energy in a vacuum": 978.0, "ωB97M-V SMD solvation": 248.3, "the protons' cited hydration": -1112.5, "B3LYP-D4 nuclear motion, with spin and symmetry": -51.2, "total with no outer waters": 62.5, "ωB97M-V change to the model with outer waters": -14.8, "total with 12 outer waters": 47.7}, "species": [{"species": "[Mg(NO₃)(H₂O)₅]⁺", "spin": "singlet", "coordination_number": 6, "shape": "octahedral", "opposite_each_other": ["H₂O and H₂O", "H₂O and H₂O", "H₂O and O of NO₃"], "bonds_to_the_centre": [{"donor": "O of NO₃", "B3LYP-D4_lengths_Å": [2.116], "ωB97M-V_bond_orders": [0.1]}, {"donor": "H₂O", "B3LYP-D4_lengths_Å": [2.069, 2.076, 2.081, 2.081, 2.088], "ωB97M-V_bond_orders": [0.1, 0.09, 0.09, 0.09, 0.09]}], "ωB97M-V_charges_e": {"Mg": 1.66, "NO₃": -0.88, "H₂O, on average": 0.04}, "most_positive_proton": {"on": "O", "ωB97M-V_charge_e": 0.437, "B3LYP-D4_bond_length_Å": 0.97}, "ωB97M-V_levels_eV": {"highest filled": -10.523, "lowest empty": 0.439}, "ωB97M-V_dipole_D": 21.63, "ωB97M-V_SMD_solvation_energy_kJ_per_mol": -408.6, "B3LYP-D4_zero_point_energy_kJ_per_mol": 361.3, "symmetry_number": 4, "searched": {"relaxations by the learned potential": 352, "constitutions ranked by DFT": 15, "forms that DFT began to relax": 10}, "other_forms": [{"form": "[Mg(NO₃)(H₂O)₄]⁺", "spin": "singlet", "shape": "octahedral", "donors": {"O of NO₃": 2, "H₂O": 4}, "free_energy_above_it_with_no_outer_waters_kJ_per_mol": {"ωB97M-V": 2.6, "PBE0-D3(BJ)": 3.6, "r²SCAN-D4": 5.3, "LC-ωPBE-D3(BJ)": 0.2}}], "B3LYP-D4_harmonic_wavenumbers_cm⁻¹": "20 45 80 96 99 102 113 124 138 143 146 153 159 170 180 199 210 246 250 257 264 270 313 325 376 410 425 489 496 497 508 524 709 756 766 828 1119 1350 1446 1576 1577 1578 1580 1581 3473 3763 3764 3765 3768 3812 3837 3839 3839 3843", "B3LYP-D4_atoms_Å": "Mg 0.000 0.000 0.000; O -1.886 0.865 -0.412; N -2.738 1.470 0.305; O -2.630 1.449 1.551; O -3.669 2.070 -0.242; O -0.796 -1.881 -0.397; O -0.529 -0.222 1.988; O 0.346 0.249 -2.032; O 1.887 -0.848 0.226; O 0.794 1.890 0.395; H -0.556 -2.371 -1.199; H -0.872 -2.543 0.308; H -1.301 0.377 2.121; H 0.108 -0.011 2.688; H -0.148 0.912 -2.540; H 1.255 0.278 -2.370; H 2.595 -0.373 0.689; H 1.982 -1.780 0.479; H 1.094 2.123 1.287; H 1.435 2.291 -0.213", "its_clusters_with_outer_waters": [{"hydrogen_bonds_given_to_the_outer_waters": 9, "hydrogen_bonds_taken_from_them": 5, "ωB97M-V_charge_on_them_e": 0.39, "B3LYP-D4_bonds_to_the_centre_Å": {"O of NO₃": [2.171], "H₂O": [2.055, 2.089, 2.103, 2.104, 2.111]}, "ωB97M-V_chemical_potential_less_that_with_no_outer_waters_kJ_per_mol": -5.6}], "the_first_cluster's_B3LYP-D4_atoms_Å": "Mg 0.000 0.000 0.000; O -2.014 0.537 -0.606; N -2.959 1.111 0.010; O -2.932 1.176 1.262; O -3.893 1.598 -0.631; O -0.552 -2.004 -0.214; O -0.594 -0.076 2.016; O 0.516 0.112 -2.044; O 1.962 -0.574 0.498; O 0.398 2.010 0.157; H -0.555 -2.303 -1.154; H 0.074 -2.601 0.253; H -1.500 0.303 2.001; H -0.069 0.524 2.618; H -0.022 0.764 -2.561; H 1.465 0.343 -2.170; H 2.425 -0.025 1.184; H 1.990 -1.505 0.818; H 0.097 2.539 0.933; H 1.331 2.297 0.023; O -1.332 1.758 -3.132; H -1.753 1.419 -3.937; H -1.883 1.425 -2.398; O -0.097 -2.385 3.466; H -0.401 -1.585 2.975; H -0.893 -2.924 3.592; O 0.832 1.588 3.552; H 0.489 2.450 3.213; H 0.677 1.567 4.526; O 3.129 1.118 2.257; H 2.361 1.313 2.858; H 3.869 0.857 2.825; O 3.204 0.558 -1.710; H 3.006 -0.031 -0.947; H 3.933 0.140 -2.194; O -0.386 -2.347 -2.939; H 0.314 -2.946 -3.239; H 0.053 -1.474 -2.819; O 1.672 5.147 0.674; H 2.222 4.384 0.396; H 2.291 5.770 1.085; O 0.376 1.479 6.263; H -0.223 0.747 6.484; H 1.176 1.302 6.782; O 3.065 2.763 0.032; H 3.231 2.251 0.856; H 3.280 2.137 -0.692; O -0.128 3.734 2.230; H 0.411 4.408 1.755; H -1.082 3.976 2.167; O 1.429 -3.125 1.352; H 0.941 -3.009 2.207; H 1.872 -3.985 1.391; O -2.864 3.965 2.042; H -3.330 4.160 2.870; H -3.042 3.019 1.869"}, {"species": "[Mg(NO₃)(OH)(H₂O)₄]", "spin": "singlet", "coordination_number": 6, "shape": "octahedral", "opposite_each_other": ["H₂O and H₂O", "H₂O and H₂O", "O of NO₃ and OH"], "bonds_to_the_centre": [{"donor": "O of NO₃", "B3LYP-D4_lengths_Å": [2.16], "ωB97M-V_bond_orders": [0.09]}, {"donor": "OH", "B3LYP-D4_lengths_Å": [1.954], "ωB97M-V_bond_orders": [0.15]}, {"donor": "H₂O", "B3LYP-D4_lengths_Å": [2.12, 2.129, 2.134, 2.135], "ωB97M-V_bond_orders": [0.08, 0.08, 0.09, 0.09]}], "ωB97M-V_charges_e": {"Mg": 1.65, "NO₃": -0.89, "H₂O, on average": 0.04, "OH": -0.9}, "most_positive_proton": {"on": "O", "ωB97M-V_charge_e": 0.43, "B3LYP-D4_bond_length_Å": 0.97}, "ωB97M-V_levels_eV": {"highest filled": -9.905, "lowest empty": 0.579}, "ωB97M-V_dipole_D": 5.89, "ωB97M-V_SMD_solvation_energy_kJ_per_mol": -160.3, "B3LYP-D4_zero_point_energy_kJ_per_mol": 327.1, "symmetry_number": 4, "searched": {"relaxations by the learned potential": 352, "constitutions ranked by DFT": 20, "forms that DFT began to relax": 11}, "other_forms": [{"form": "[Mg(NO₃)(OH)(H₂O)₃]", "spin": "singlet", "shape": "octahedral", "donors": {"O of NO₃": 2, "H₂O": 3, "OH": 1}, "free_energy_above_it_with_no_outer_waters_kJ_per_mol": {"ωB97M-V": -3.7, "PBE0-D3(BJ)": -4.2, "r²SCAN-D4": -1.5, "LC-ωPBE-D3(BJ)": -7.5}}, {"form": "[Mg(NO₃)(OH)(H₂O)₃]", "spin": "singlet", "shape": "trigonal bipyramidal", "donors": {"O of NO₃": 1, "H₂O": 3, "OH": 1}, "free_energy_above_it_with_no_outer_waters_kJ_per_mol": {"ωB97M-V": 11.3, "PBE0-D3(BJ)": 6.6, "r²SCAN-D4": 12.2, "LC-ωPBE-D3(BJ)": 6.7}}], "B3LYP-D4_harmonic_wavenumbers_cm⁻¹": "70i 38i 54 69 80 94 100 101 133 141 148 150 152 176 185 192 213 230 236 295 317 322 359 364 396 421 461 482 496 514 519 600 737 751 832 1114 1349 1439 1565 1573 1578 1581 3678 3705 3763 3764 3815 3817 3837 3837 3841", "B3LYP-D4_atoms_Å": "Mg 0.000 0.000 0.000; O 1.079 -1.213 1.424; N 1.366 -2.446 1.401; O 1.981 -2.944 2.352; O 1.023 -3.141 0.418; O 1.158 -1.003 -1.485; O 1.613 1.339 0.313; O -1.402 -1.609 -0.072; O -0.934 0.738 1.765; O -0.934 1.246 -1.180; H 1.224 -1.949 -1.255; H 0.825 -0.974 -2.395; H 1.441 2.268 0.095; H 2.047 1.354 1.181; H -2.024 -1.615 -0.815; H -0.934 -2.463 -0.112; H -1.786 1.183 1.627; H -1.081 0.125 2.503; H -1.421 0.881 -1.931", "forms_compared_with_outer_waters": {"about": "Each is from its own search, and as DFT left it. Their free energies are by ωB97M-V and the learned potential's vibrations, and are unsure by about 10 kJ/mol. ", "forms": [{"form": "[Mg(NO₃)(OH)(H₂O)₄]", "spin": "singlet", "shape": "octahedral", "donors": {"O of NO₃": 1, "H₂O": 4, "OH": 1}, "free_energy_kJ_per_mol": 0}, {"form": "[Mg(NO₃)(OH)(H₂O)₃]", "spin": "singlet", "shape": "octahedral", "donors": {"O of NO₃": 2, "H₂O": 3, "OH": 1}, "free_energy_kJ_per_mol": 11}]}, "its_clusters_with_outer_waters": [{"hydrogen_bonds_given_to_the_outer_waters": 7, "hydrogen_bonds_taken_from_them": 5, "ωB97M-V_charge_on_them_e": 0.04, "B3LYP-D4_bonds_to_the_centre_Å": {"O of NO₃": [2.161], "OH": [2.015], "H₂O": [2.091, 2.103, 2.118, 2.148]}, "ωB97M-V_chemical_potential_less_that_with_no_outer_waters_kJ_per_mol": -27.5}], "the_first_cluster's_B3LYP-D4_atoms_Å": "Mg 0.000 0.000 0.000; O 0.463 -1.854 1.010; N 1.023 -2.920 0.645; O 1.158 -3.843 1.474; O 1.440 -3.051 -0.521; O 1.591 -0.386 -1.343; O 1.349 0.827 1.452; O -1.193 -1.087 -1.330; O -1.590 0.109 1.372; O -0.366 1.833 -0.752; H 1.696 -1.358 -1.314; H 2.447 -0.025 -1.009; H 1.157 1.786 1.551; H 1.366 0.454 2.378; H -2.142 -1.126 -1.067; H -1.176 -0.797 -2.278; H -1.760 1.006 1.747; H -1.612 -0.496 2.162; H 0.163 2.007 -1.543; O 1.373 -0.074 3.984; H 0.572 0.368 4.346; H 1.161 -1.032 4.017; O -1.027 1.116 4.781; H -1.340 1.738 4.079; H -1.207 1.546 5.629; O -3.676 -1.004 -0.128; H -3.084 -0.566 0.522; H -4.202 -0.262 -0.511; O -2.698 2.663 -1.410; H -1.768 2.330 -1.117; H -2.725 3.610 -1.211; O 3.717 0.637 0.064; H 4.026 1.520 -0.189; H 2.971 0.794 0.691; O 0.571 -2.767 3.992; H 0.737 -3.408 4.700; H 0.783 -3.228 3.149; O -4.974 1.191 -1.205; H -4.177 1.778 -1.226; H -5.573 1.598 -0.560; O 0.297 3.369 1.188; H 0.044 2.868 0.329; H 0.641 4.236 0.932; O -1.816 2.556 2.598; H -2.596 3.127 2.546; H -1.082 3.032 2.127; O -2.695 1.969 -4.044; H -3.608 1.742 -4.280; H -2.741 2.272 -3.101; O -1.077 -0.233 -3.904; H -1.393 -0.887 -4.546; H -1.688 0.541 -4.000; O -1.800 -1.330 3.661; H -1.618 -0.537 4.210; H -1.017 -1.907 3.802"}], "run_times": ["a search by a learned potential (OrbMol-v2, with a cheap continuum), with single points by B3LYP-D4 in C-PCM water in PySCF, 3 runs (3 to 23 atoms): 18 to 369 s each on 8 vCPUs (AMD EPYC, Intel Xeon).", "relaxation of the likeliest forms by B3LYP-D4 in C-PCM water, in PySCF, 4 runs (19 to 20 atoms): 121 to 805 s each on 8 vCPUs (AMD EPYC, Intel Xeon).", "a search by a learned potential (OrbMol-v2, with a cheap continuum), with single points and forces by B3LYP-D4 in C-PCM water in PySCF, 2 runs (19 to 23 atoms): 395 to 459 s each on 8 vCPUs (AMD EPYC).", "relaxation of the likeliest forms by B3LYP-D4 in C-PCM water, in PySCF (3 atoms): 17 s on 4 vCPUs (AMD EPYC).", "vibrations by B3LYP-D4 in C-PCM water, in PySCF (3 atoms): 5 s on 4 vCPUs (AMD EPYC).", "def2-TZVPD single points in PySCF, in four functionals in SMD water, and in ωB97M-V also in C-PCM and a vacuum, 10 runs (3 to 20 atoms): 11 to 673 s each on 4 vCPUs (AMD EPYC).", "vibrations by B3LYP-D4 in C-PCM water, in PySCF, 5 runs (16 to 20 atoms): 127 to 373 s each on 16 vCPUs (AMD EPYC, Intel Xeon).", "a search of outer waters by a learned potential (OrbMol-v2, with a cheap continuum), 3 runs (52 to 56 atoms): 997 to 1,261 s each on 32 vCPUs (AMD EPYC).", "relaxation with outer waters by B3LYP-D4 in C-PCM water, in PySCF, 3 runs (52 to 56 atoms): 615 to 751 s each on 16 vCPUs (AMD EPYC).", "vibrations with outer waters by B3LYP-D4 in C-PCM water, in PySCF, 4 runs (55 to 56 atoms): 2,096 to 2,639 s each on 32 vCPUs (AMD EPYC, Intel Xeon).", "def2-TZVPD single points in PySCF, in three functionals in SMD water, 2 runs (55 to 56 atoms): 804 to 818 s each on 32 vCPUs (AMD EPYC).", "def2-TZVPD single points in PySCF, in three functionals in SMD water (52 atoms): 1,125 s on 16 vCPUs (Intel Xeon)."]}